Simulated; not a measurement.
{"formula": "AlP", "space_group": "F-43m", "property": "a dopant's or impurity's charge states, levels and formation energy", "of": {"defect": "Bi on Al's site"}, "series": ["Guests on Al's site in AlP (F-43m)", "Bi on Al's site in different crystals"], "results": {"r²SCAN": {"method": {"name": "r²SCAN supercell at one k-point, searched from several starting structures in PBEsol, corrected for its size, and set against HSE06's band edges, with the energies of the states that are stable or nearly so from a larger supercell of 128 atoms", "program": "VASP 6.6.1 for the supercells and the alignment of the band edges, and our DFT code for the host's permittivities, gap in HSE06 and competing phases, with our own scripts for the search, the relaxations and the size correction", "known_error": "As it's run here, against 16 measured levels of s and p elements on a site (12 in Si or Ge), this method was 0.09 eV off on average, or 7% of the gap (34% at worst), where guessing mid-gap is 31% off. That passed our mark. It gave no value for 2 more. The tests of the method as it's run here weren't blind: the calculation, and our rules for which values count, were refined after results on those cases had been seen, though nothing was fitted to them. Formation energies were checked only for 8 interstitial 3d metals in Si, and were 0.43 eV (16%) from measured ones on average, and mostly too low.", "formation_energies": "They are VASP's, all shifted by under 0.01 eV, which is our DFT code's difference from it on single points at a charge of +1, each with its own elements. That is because VASP's PAW files here are lighter."}, "values": {"host_band_gap_in_HSE06_eV": 2.28, "stable_charges": [2, 1, 0], "transition_levels": [{"charges": "+2/+1", "above_valence_band_eV": 0.67, "below_conduction_band_eV": 1.61}, {"charges": "+1/0", "above_valence_band_eV": 1.35, "below_conduction_band_eV": 0.93}], "formation_energy_with_fermi_level_at_valence_band_top_eV": {"+2": -0.19, "+1": 0.48, "0": 1.83, "-1": 4.58}, "formation_energy_with_fermi_level_in_mid_gap_eV": 1.62, "growth_for_these_energies": {"favours_the_defect": "most", "chemical_potentials_from_elements_at_0_K_eV": {"Bi": 0.0, "Al": -1.49}, "in_equilibrium_with": ["elemental Bi", "elemental P"]}, "unpaired_electrons": {"+2": 0, "+1": 1, "0": 0}, "capture_of_a_carrier": {"charge_before": 0, "captures": "hole", "zero_phonon_line_eV": 1.35, "relaxation_energy_eV": 0.22, "mean_phonon_energy_meV": 39, "huang_rhys_factor": null, "classical_barrier_to_nonradiative_capture_eV": 1.5, "emission_peak_if_radiative_eV": 1.14, "emission_width_at_300_K_eV": 0.27}}, "bader_charges": {"method": "Bader's partition of r²SCAN's density in our DFT code, on VASP's structures and spins, in units of e. They are usually much smaller than formal charges.", "by_the_cell's_charge": {"+2": {"guest": 0.79, "atom_that_it_replaces": 2.21, "nearest_neighbours": [{"element": "P", "count": 4, "mean_charge": -1.57, "in_the_perfect_crystal": -2.21}]}, "+1": {"guest": 0.8, "atom_that_it_replaces": 2.21, "nearest_neighbours": [{"element": "P", "count": 4, "mean_charge": -1.72, "in_the_perfect_crystal": -2.21}]}, "0": {"guest": 0.82, "atom_that_it_replaces": 2.21, "nearest_neighbours": [{"element": "P", "count": 4, "mean_charge": -1.88, "in_the_perfect_crystal": -2.21}]}}}, "second_code": {"method": "Our DFT code repeated the stable states in r²SCAN as single points on VASP's structures and spins, with its own PAW files and its own energies of the elements. It then searched each for a lower electronic state, with the spin free and the atoms held. The structures, the band edges, any change in a larger supercell and any hydrogen-like estimate are taken from the first calculation, so those aren't checked.", "levels_above_valence_band": {"(+2/+1)": {"VASP_eV": 0.67, "dft_eV": 0.69, "difference_as_percent_of_the_gap": 0.8}, "(+1/0)": {"VASP_eV": 1.35, "dft_eV": 1.35, "difference_as_percent_of_the_gap": 0.0}}, "formation_energy_from_the_elements_in_mid_gap": {"VASP_eV": 3.11, "dft_eV": 3.11, "difference_as_percent": -0.1}, "search_by_charge": {"+2": "It found no state more than 0.05 eV lower.", "+1": "It found no state more than 0.05 eV lower.", "0": "It found no state more than 0.05 eV lower."}}, "g0w0": {"method": "Our DFT code ran G₀W₀ from r²SCAN, without spin–orbit coupling, on the host's own cell, with a k-mesh of 4×4×4, and on the defect's closed shells, with the supercell's 54 sites and one k-point. A closed shell's quasiparticle gives the level with the atoms held, and our own code corrects that for the cell's size, taking its charge as a point. VASP's energy of the relaxation that follows is added where an electron leaves, and subtracted where one arrives. A level that takes several electrons at once is the mean of its steps. These levels weren't converged in the cell's size or checked against measurements, and a d or f level can depend strongly on the functional from which G₀W₀ starts.", "host's_gap_eV": 2.67, "levels": {"(+2/+1)": {"r²SCAN's_level_as_percent_of_HSE06's_gap": 29, "G₀W₀'s_level_above_its_valence_band_eV": 0.81, "as_percent_of_its_gap": 30, "steps": [{"from_charge": 2, "to_charge": 1, "G₀W₀'s_level_with_the_atoms_held_eV": 1.1, "r²SCAN's_relaxation_energy_eV": 0.22, "change_in_a_larger_supercell_eV": -0.07}]}, "(+1/0)": {"r²SCAN's_level_as_percent_of_HSE06's_gap": 59, "G₀W₀'s_level_above_its_valence_band_eV": 1.5, "as_percent_of_its_gap": 56, "steps": [{"from_charge": 0, "to_charge": 1, "G₀W₀'s_level_with_the_atoms_held_eV": 1.31, "r²SCAN's_relaxation_energy_eV": 0.21, "change_in_a_larger_supercell_eV": -0.03}]}}}}, "HSE06": {"method": {"name": "HSE06 supercell at one k-point, with the atoms relaxed from where r²SCAN left them after a search in PBEsol, and corrected for its size, with r²SCAN's changes of energy in a larger supercell of 128 atoms", "program": "Our DFT code, after the semilocal runs in VASP 6.6.1, with our own scripts for the search, the relaxations and the size correction", "known_error": "As it's run here, against 18 measured levels of s and p elements on a site (13 in Si or Ge), this method was 0.08 eV off on average, or 9% of the gap (36% at worst), and mostly too high, where guessing mid-gap is 32% off. That passed our mark. The tests of the method as it's run here weren't blind: the calculation, and our rules for which values count, were refined after results on those cases had been seen, though nothing was fitted to them."}, "values": {"host_band_gap_eV": 2.28, "stable_charges": [2, 1, 0], "transition_levels": [{"charges": "+2/+1", "above_valence_band_eV": 0.74, "below_conduction_band_eV": 1.55}, {"charges": "+1/0", "above_valence_band_eV": 1.33, "below_conduction_band_eV": 0.95}], "capture_of_a_carrier": {"charge_before": 0, "captures": "hole", "zero_phonon_line_eV": 1.33, "relaxation_energy_eV": 0.23, "mean_phonon_energy_meV": 43, "huang_rhys_factor": null, "classical_barrier_to_nonradiative_capture_eV": 1.32, "emission_peak_if_radiative_eV": 1.1, "emission_width_at_300_K_eV": 0.28}}}, "DD-RSH-CAM": {"method": {"name": "DD-RSH-CAM supercell at one k-point, with the atoms relaxed from where r²SCAN left them after a search in PBEsol, and corrected for its size, with r²SCAN's changes of energy in a larger supercell of 128 atoms", "program": "Our DFT code, after the semilocal runs in VASP 6.6.1, with our own scripts for the search, the relaxations and the size correction", "known_error": "As it's run here, against 16 measured levels of s and p elements on a site (13 in Si or Ge), this method was 0.10 eV off on average, or 10% of the gap (42% at worst), and mostly too high, where guessing mid-gap is 31% off. That passed our mark. It gave no value for 2 more. The tests of the method as it's run here weren't blind: the calculation, and our rules for which values count, were refined after results on those cases had been seen, though nothing was fitted to them."}, "values": {"host_band_gap_eV": 2.49, "stable_charges": [2, 1, 0], "transition_levels": [{"charges": "+2/+1", "above_valence_band_eV": 0.9, "below_conduction_band_eV": 1.59}, {"charges": "+1/0", "above_valence_band_eV": 1.49, "below_conduction_band_eV": 1.0}], "capture_of_a_carrier": {"charge_before": 0, "captures": "hole", "zero_phonon_line_eV": 1.49, "relaxation_energy_eV": 0.23, "mean_phonon_energy_meV": 43, "huang_rhys_factor": null, "classical_barrier_to_nonradiative_capture_eV": 1.69, "emission_peak_if_radiative_eV": 1.25, "emission_width_at_300_K_eV": 0.28}}}}, "agreement": "The functionals r²SCAN, HSE06 and DD-RSH-CAM agree that this defect can turn positive (a donor level), and that it is stable at a charge of +2, +1 and 0. A level counts here however deep it is, and needn't dope the crystal. Of the levels that can be compared, (+2/+1) differs most: r²SCAN, HSE06 and DD-RSH-CAM put it 29%, 32% and 36% of the way up their gaps, and differ by 7% of the gap. These results aren't independent: the hybrids start from r²SCAN's structures and spins, or from each other's, and try no other charge, and r²SCAN takes HSE06's band edges.", "formation_energy_from_the_elements_in_mid_gap": {"about": "The guest comes from its element at 0 K, and any atom that it replaces returns to its own, so no compound limits their chemical potentials. The Fermi level is in the middle of HSE06's gap, and each method has its own lowest charge there. The elements have r²SCAN's structures and magnetic orders in each method, but for weak moments and moves worth under 0.05 eV, and any change that r²SCAN found in a larger supercell is added in each. Unless it's noted otherwise, the r²SCAN and rev-vdW-DF2 values are VASP's, shifted by our DFT code's difference from it on single points in r²SCAN. The HSE06 value comes from the same code and supercells as its levels, with no dispersion forces. The rev-vdW-DF2 value comes from single points in VASP on r²SCAN's structures and spins, at each charge within 0.5 eV of the lowest in r²SCAN. HSE06's and rev-vdW-DF2's formation energies haven't been checked against measurements.", "r²SCAN": {"program": "VASP, shifted towards our DFT code", "charge": 1, "energy_eV": 3.11}, "HSE06": {"program": "our DFT code", "charge": 1, "energy_eV": 3.18, "by_charge_with_fermi_level_at_valence_band_top_eV": {"+2": 1.3, "+1": 2.04, "0": 3.37}}, "rev-vdW-DF2": {"program": "VASP, shifted towards our DFT code", "charge": 1, "energy_eV": 3.03}, "agreement": {"on_the_sign": "they agree", "spread_eV": 0.15, "spread_as_percent_of_the_mean_size": 5}}, "explaining_quantities": {"about": "These are for the first supercell, and the charges that came out stable, except those whose energy is only an estimate. Each functional relaxes from the last one's structure, and stops once it's predicted to gain under 8 meV more (16 in r²SCAN, after its first step), so distances may be a few hundredths of an Å off its own minimum, or still the last one's. One k-point can split bonds that should be equal, by as much as 6% for a soft centre in a narrow gap, and so a splitting of that size doesn't show a real distortion. A guest's move off its site may be false too. Orbitals are Kohn–Sham ones at the supercell's one k-point, which misses the band edges, and count from that functional's own valence-band top with no correction for the cell's charge, so they aren't transition levels. The nearest atoms needn't all be bonded.", "host_band_edges_on_r²SCAN's_structure_with_the_mean_potentials_aligned": {"r²SCAN": {"valence_band_top_eV": 0.0, "conduction_band_bottom_eV": 1.93}, "HSE06": {"valence_band_top_eV": -0.3, "conduction_band_bottom_eV": 1.98}}, "host_static_permittivity_in_r²SCAN_principal_values": [9.5, 9.5, 9.5], "r²SCAN": {"moments_and_shares": "within VASP's atomic spheres", "nearest_atoms_of_the_replaced_atom_Å": {"P": [2.37, 2.37, 2.37, 2.37]}, "by_charge": {"+2": {"no_atom_moved_in_this_functional": true, "nearest_atoms_Å": {"P": [2.59, 2.59, 2.61, 2.62]}, "guest_off_its_site_Å": 0.1, "largest_move_of_a_host_atom_Å": 0.31, "the_cell's_moment_μB": 0, "highest_filled_orbital": {"eV": -0.18, "percent_on_the_guest": 1}, "lowest_empty_orbital": {"eV": 1.0, "percent_on_the_guest": 23}}, "+1": {"no_atom_moved_in_this_functional": true, "nearest_atoms_Å": {"P": [2.64, 2.64, 2.65, 2.65]}, "guest_off_its_site_Å": 0.03, "largest_move_of_a_host_atom_Å": 0.29, "the_cell's_moment_μB": 1, "moment_on_the_guest_μB": 0.01, "highest_filled_orbital": {"eV": 0.87, "percent_on_the_guest": 23}, "lowest_empty_orbital": {"eV": 1.35, "percent_on_the_guest": 24}}, "0": {"no_atom_moved_in_this_functional": true, "nearest_atoms_Å": {"P": [2.67, 2.68, 2.69, 2.69]}, "guest_off_its_site_Å": 0.19, "largest_move_of_a_host_atom_Å": 0.4, "the_cell's_moment_μB": 0, "highest_filled_orbital": {"eV": 1.15, "percent_on_the_guest": 23}, "lowest_empty_orbital": {"eV": 2.4, "percent_on_the_guest": 26}}}}, "HSE06": {"moments_and_shares": "Hirshfeld's and Voronoi's, in our DFT code", "nearest_atoms_of_the_replaced_atom_Å": {"P": [2.37, 2.37, 2.37, 2.37]}, "by_charge": {"+2": {"nearest_atoms_Å": {"P": [2.57, 2.57, 2.59, 2.59]}, "guest_off_its_site_Å": 0.08, "largest_move_of_a_host_atom_Å": 0.27, "the_cell's_moment_μB": 0, "highest_filled_orbital": {"eV": -0.23, "percent_on_the_guest": 0}, "lowest_empty_orbital": {"eV": 1.57, "percent_on_the_guest": 13}}, "+1": {"nearest_atoms_Å": {"P": [2.62, 2.62, 2.62, 2.62]}, "guest_off_its_site_Å": 0.01, "largest_move_of_a_host_atom_Å": 0.25, "the_cell's_moment_μB": 1, "moment_on_the_guest_μB": 0.09, "highest_filled_orbital": {"eV": 1.04, "percent_on_the_guest": 13}, "lowest_empty_orbital": {"eV": 1.82, "percent_on_the_guest": 12}}, "0": {"nearest_atoms_Å": {"P": [2.64, 2.65, 2.68, 2.68]}, "guest_off_its_site_Å": 0.18, "largest_move_of_a_host_atom_Å": 0.39, "the_cell's_moment_μB": 0, "highest_filled_orbital": {"eV": 1.24, "percent_on_the_guest": 12}, "lowest_empty_orbital": {"eV": 2.79, "percent_on_the_guest": 8}}}}, "DD-RSH-CAM": {"moments_and_shares": "Hirshfeld's and Voronoi's, in our DFT code", "nearest_atoms_of_the_replaced_atom_Å": {"P": [2.37, 2.37, 2.37, 2.37]}, "by_charge": {"+2": {"nearest_atoms_Å": {"P": [2.57, 2.57, 2.59, 2.59]}, "guest_off_its_site_Å": 0.08, "largest_move_of_a_host_atom_Å": 0.27, "the_cell's_moment_μB": 0, "highest_filled_orbital": {"eV": -0.24, "percent_on_the_guest": 0}, "lowest_empty_orbital": {"eV": 1.85, "percent_on_the_guest": 13}}, "+1": {"nearest_atoms_Å": {"P": [2.62, 2.62, 2.62, 2.62]}, "guest_off_its_site_Å": 0.01, "largest_move_of_a_host_atom_Å": 0.25, "the_cell's_moment_μB": 1, "moment_on_the_guest_μB": 0.09, "highest_filled_orbital": {"eV": 1.07, "percent_on_the_guest": 13}, "lowest_empty_orbital": {"eV": 2.1, "percent_on_the_guest": 12}}, "0": {"nearest_atoms_Å": {"P": [2.65, 2.65, 2.68, 2.68]}, "guest_off_its_site_Å": 0.19, "largest_move_of_a_host_atom_Å": 0.4, "the_cell's_moment_μB": 0, "highest_filled_orbital": {"eV": 1.27, "percent_on_the_guest": 12}, "lowest_empty_orbital": {"eV": 3.0, "percent_on_the_guest": 8}}}}}, "structure": {"host": {"relaxed_in": "r²SCAN", "relaxed_by": "our DFT code", "cell": {"a": 5.478}, "sites": [["Al", "4a", 0, 0, 0], ["P", "4c", 0.25, 0.25, 0.25]], "starting_structure": "a measured one from the Crystallography Open Database"}, "defect_in_r²SCAN": {"supercell_vectors_Å": [[-8.218, 0.0, 8.218], [0.0, 8.218, 8.218], [-8.218, 8.218, 0.0]], "the_16_nearest_atoms_from_the_guest_by_charge_Å": {"+2": [["P", 1.47, -1.57, -1.44], ["P", -1.44, -1.57, 1.48], ["P", 1.55, 1.41, 1.56], ["P", -1.54, 1.44, -1.55], ["Al", -2.8, 2.71, 0.05], ["Al", 0.05, 2.71, -2.8], ["Al", 2.81, 2.7, -0.02], ["Al", -0.03, 2.7, 2.81], ["Al", 2.79, -0.06, -2.76], ["Al", -2.76, -0.06, 2.79], ["Al", -2.8, -0.17, -2.8], ["Al", -2.76, -2.87, -0.05], ["Al", -0.05, -2.87, -2.76], ["Al", 2.82, -0.17, 2.82], ["Al", 2.79, -2.87, 0.08], ["Al", 0.08, -2.87, 2.79]], "+1": [["P", 1.52, -1.53, -1.53], ["P", -1.52, -1.53, 1.52], ["P", 1.54, 1.52, 1.54], ["P", -1.54, 1.52, -1.54], ["Al", -2.79, 2.76, 0.03], ["Al", -0.03, 2.76, 2.79], ["Al", 0.03, 2.76, -2.79], ["Al", 2.79, 2.76, -0.03], ["Al", 2.78, -0.07, 2.78], ["Al", -2.78, -0.07, -2.78], ["Al", -2.78, 0.0, 2.79], ["Al", 2.79, 0.0, -2.79], ["Al", 2.78, -2.8, 0.03], ["Al", 0.03, -2.8, 2.78], ["Al", -0.03, -2.8, -2.78], ["Al", -2.78, -2.8, -0.02]], "0": [["P", 1.45, 1.72, 1.44], ["P", -1.52, 1.59, -1.52], ["P", 1.52, -1.39, -1.72], ["P", -1.73, -1.39, 1.52], ["Al", -0.12, -2.62, 2.7], ["Al", 2.71, -2.62, -0.12], ["Al", 2.69, 0.14, 2.68], ["Al", -0.08, -2.62, -2.88], ["Al", -2.88, -2.62, -0.08], ["Al", -0.11, 2.92, 2.68], ["Al", 2.69, 2.93, -0.11], ["Al", -2.9, 0.18, 2.71], ["Al", 2.72, 0.18, -2.9], ["Al", -2.82, 0.11, -2.82], ["Al", -2.82, 2.89, -0.06], ["Al", -0.05, 2.89, -2.82]]}}}, "notes": {"on all the methods": ["Charges from +2 to −2 were calculated, in a supercell of 54 atoms whose images lie 11.6 Å apart. There, at one mean-value k-point, away from Γ, VASP relaxed 43 defect structures with PBEsol, and then, with r²SCAN, the best at each charge that the defect held. A relaxation stops, often at its first step in the second functional, once it is predicted to gain under 4 meV more in the first or 8 meV in the second (16 after its first step), and that gain is counted. One that runs out of steps may have up to 50 meV left. The size correction (after Kumagai and Oba) uses a static permittivity of 9.5. Of the structures in PBEsol, 24 began from random distortions, at charges of +2, +1, 0 and −1. Where PBEsol left other forms near the best there, the lowest few were relaxed in r²SCAN too. Last, two in PBEsol began from the best structure of a nearby charge. That stage found no clearly lower state that is counted.", "Spin–orbit coupling is left out, and could move a level in the 6p shell of Bi by half an eV or more, though hardly one in its 6s shell.", "Only the nearest neighbours are listed, so longer bonds may be left out.", "Every value leaves out spin–orbit coupling, which in r²SCAN narrows the host's gap by 0.02 eV (1%).", "The host was relaxed with its symmetry kept. On a coarser k-mesh that both codes took, VASP's gap with the supercell's PAW files differs from our DFT code's in HSE06 by +0.004 eV (+0.2%), and in DD-RSH-CAM by +0.014 eV (+0.6%).", "DD-RSH-CAM's share of exact exchange comes from the electronic permittivity in r²SCAN, and wasn't made self-consistent. Fitted to the screening in the random-phase approximation on r²SCAN's bands, its inverse range is 1.23 Å⁻¹.", "The search can still miss a lower structure. In 91 settled defects of a random sample, twelve further random starting structures at each charge that they held lowered the least energy at some Fermi level by over 0.1 eV in 11, in r²SCAN's first supercell. The median of those falls was 0.4 eV (17% of the gap), and the largest 1.9 eV. Counting unstable charges too, 27 of 424 states fell by over 0.1 eV. This record's values include no such further random structures.", "To scale any error here, 0.1 eV is 4.4% of this crystal's gap in HSE06. The tests and other runs of ours that the methods' notes cite mostly used earlier builds of the programs."], "on r²SCAN": ["Aligned by the mean electrostatic potential, HSE06's valence-band top lies 0.30 eV below r²SCAN's, and its conduction-band bottom 0.05 eV above r²SCAN's, whose gap is 1.93 eV with the supercell's settings. Unless it is said below, a deep level stays put while those edges move, so its depth changes by that edge's shift.", "With r²SCAN, VASP also relaxed the states that are stable or nearly so in a larger supercell, of 128 atoms whose images lie 15.5 Å apart, and corrected them likewise. That changed their energies by 0.00 eV at +2, −0.07 eV at +1 and −0.09 eV at 0. The results include those changes, while the structures and the relaxation that follows a capture are the first cell's. Any other charge takes the change of the nearest one that was repeated. Counting from the valence-band top, the first cell alone gave (+2/+1) at 0.74 eV; (+1/0) at 1.38 eV.", "No negative state was found to be stable in the gap (though the crossing (0/−1) lies only 0.46 eV inside the conduction band).", "At a charge of +2, it has 4 P at 2.59 to 2.62 Å, where Al had 4 P at 2.37 Å. At a charge of +1, with one unpaired electron and 85% of the atoms' spin on four P, it has 4 P at 2.65 Å, where Al had 4 P at 2.37 Å. At a charge of 0, it has 4 P at 2.68 Å, where Al had 4 P at 2.37 Å.", "At a charge of 0 the defect can capture a hole from the valence-band top, which frees 1.35 eV. The atoms then move, by 3.5 amu^½ Å in mass-weighted distance, and give 0.22 eV to phonons, so the emission peaks at 1.14 eV. Of that relaxation, 0.05 eV is the correction for the cell's size, mostly for the ions' polarisation beyond it. The motion and its forces are only those within the cell. By the forces that set off that motion, the phonons' mean energy is 39 meV. That makes the band 0.22 eV wide at half its height in the cold, and 0.27 eV at 300 K. The two states' parabolas cross 1.5 eV up, which is the classical barrier to capture without light. Any error in HSE06's gap passes into these energies. Stiff modes rule the phonons' mean energy, and far softer ones the atoms' motion, so that Huang–Rhys factor can't be trusted. In our tests of an earlier version of this method in GaN, emission peaks were 0.15 to 0.9 eV too low, or 4 to 26% of its gap.", "With the Fermi level at the valence-band top, the formation energy is 7.55 eV at a charge of −2. By these runs that charge is never stable, and in a larger cell the defect may not keep it.", "With the Fermi level less than 0.10 eV above the valence-band top its energy is below zero, so it would form until it had pushed the Fermi level back.", "The chemical potentials rest on energies at 0 K in r²SCAN, by our DFT code, of the elements, the host and any competing phases, each relaxed within its symmetry and searched for lower magnetic states in small cells. Those phases were picked from lists of known and predicted crystals by earlier calculations and learned potentials' estimates, so one may have been missed. Unmeasured cells that seem to be only the host with a little of the guest weren't counted."], "on HSE06": ["Our DFT code then relaxed the perfect cell and five of the defect's structures in HSE06, on the same lattice. The perfect cell's atoms hardly moved. The valence-band top is the perfect cell's highest level, moved by HSE06's step from its k-point to the true top, and the gap of 2.3 eV is HSE06's by our DFT code.", "At each structure's end our DFT code searched for a lower electronic state, with the net spin free. The atoms were held in that search, so it can miss a state that is lower only once they have moved. For the states that count it found none more than 0.03 eV lower.", "With r²SCAN, VASP also relaxed the states that are stable or nearly so in a larger supercell, of 128 atoms whose images lie 15.5 Å apart, and corrected them likewise. That changed their energies by 0.00 eV at +2, −0.07 eV at +1 and −0.09 eV at 0. HSE06 wasn't run in that cell, and its energies at those charges are given the same changes. Any other charge takes the change of the nearest one that was repeated.", "As the Fermi level rises through the gap, the defect's charge goes from +2 to +1, then 0. (+2/+1) lies 0.74 eV above the valence-band top and 1.55 eV below the conduction-band bottom. (+1/0) lies 1.33 eV above the valence-band top and 0.95 eV below the conduction-band bottom. No negative state was found to be stable in the gap (though the crossing (0/−1) lies only 0.41 eV inside the conduction band).", "Counting from the valence-band top, the study from r²SCAN's energies, in the same gap, has (+2/+1) at 0.67 eV; (+1/0) at 1.35 eV.", "At a charge of +2, it has 4 P at 2.58 Å, where Al had 4 P at 2.37 Å. At a charge of +1, with one unpaired electron and 71% of the atoms' spin on four P and one Bi, it has 4 P at 2.62 Å, where Al had 4 P at 2.37 Å. At a charge of 0, it has 4 P at 2.64 to 2.68 Å, where Al had 4 P at 2.37 Å.", "The defect's own relaxation in HSE06 gained 0.01 eV at +2, 0.01 eV at +1, 0.00 eV at 0, 0.02 eV at −1 and 0.01 eV at −2.", "At a charge of 0 the defect can capture a hole from the valence-band top, which frees 1.33 eV. The atoms then move, by 3.2 amu^½ Å in mass-weighted distance, and give 0.23 eV to phonons, so the emission peaks at 1.10 eV. Of that relaxation, 0.05 eV is the correction for the cell's size, mostly for the ions' polarisation beyond it. The motion and its forces are only those within the cell. By the forces that set off that motion, the phonons' mean energy is 43 meV. That makes the band 0.23 eV wide at half its height in the cold, and 0.28 eV at 300 K. The two states' parabolas cross 1.3 eV up, which is the classical barrier to capture without light. Any error in HSE06's gap passes into these energies. Stiff modes rule the phonons' mean energy, and far softer ones the atoms' motion, so that Huang–Rhys factor can't be trusted. This hybrid's light, as it's calculated here, wasn't checked against measurement."], "on DD-RSH-CAM": ["Our DFT code then relaxed the perfect cell and five of the defect's structures in DD-RSH-CAM, on the same lattice. The perfect cell's atoms hardly moved. The valence-band top is the perfect cell's highest level, moved by DD-RSH-CAM's step from its k-point to the true top, and the gap of 2.5 eV is DD-RSH-CAM's by our DFT code. DD-RSH-CAM's share of exact exchange falls from 100% at short range to 14% at long range, which is the inverse of the crystal's electronic permittivity, and is half way between at 0.4 Å.", "At each structure's end our DFT code searched for a lower electronic state, with the net spin free. The atoms were held in that search, so it can miss a state that is lower only once they have moved. For the states that count it found none more than 0.03 eV lower.", "With r²SCAN, VASP also relaxed the states that are stable or nearly so in a larger supercell, of 128 atoms whose images lie 15.5 Å apart, and corrected them likewise. That changed their energies by 0.00 eV at +2, −0.07 eV at +1 and −0.09 eV at 0. DD-RSH-CAM wasn't run in that cell, and its energies at those charges are given the same changes. Any other charge takes the change of the nearest one that was repeated.", "As the Fermi level rises through the gap, the defect's charge goes from +2 to +1, then 0. (+2/+1) lies 0.90 eV above the valence-band top and 1.59 eV below the conduction-band bottom. (+1/0) lies 1.49 eV above the valence-band top and 1.00 eV below the conduction-band bottom. No negative state was found to be stable in the gap (though the crossing (0/−1) lies only 0.30 eV inside the conduction band).", "Counting from the valence-band top, the study from r²SCAN's energies, in HSE06's gap of 2.3 eV, has (+2/+1) at 0.67 eV; (+1/0) at 1.35 eV. That puts (+2/+1) 1.61 eV and (+1/0) 0.93 eV below HSE06's conduction-band bottom.", "At a charge of +2, it has 4 P at 2.58 Å, where Al had 4 P at 2.37 Å. At a charge of +1, with one unpaired electron and 71% of the atoms' spin on four P and one Bi, it has 4 P at 2.62 Å, where Al had 4 P at 2.37 Å. At a charge of 0, it has 4 P at 2.65 to 2.68 Å, where Al had 4 P at 2.37 Å.", "The defect's own relaxation in DD-RSH-CAM gained 0.01 eV at +2, 0.01 eV at +1, 0.00 eV at 0, 0.01 eV at −1 and 0.01 eV at −2.", "At a charge of 0 the defect can capture a hole from the valence-band top, which frees 1.49 eV. The atoms then move, by 3.3 amu^½ Å in mass-weighted distance, and give 0.23 eV to phonons, so the emission peaks at 1.25 eV. Of that relaxation, 0.05 eV is the correction for the cell's size, mostly for the ions' polarisation beyond it. The motion and its forces are only those within the cell. By the forces that set off that motion, the phonons' mean energy is 43 meV. That makes the band 0.23 eV wide at half its height in the cold, and 0.28 eV at 300 K. The two states' parabolas cross 1.7 eV up, which is the classical barrier to capture without light. Any error in DD-RSH-CAM's gap passes into these energies. Stiff modes rule the phonons' mean energy, and far softer ones the atoms' motion, so that Huang–Rhys factor can't be trusted. This hybrid's light, as it's calculated here, wasn't checked against measurement."]}, "run_times": ["HSE06 single point, with a search for lower states, in our DFT code, 2 runs (54 atoms): 66 to 90 s each on 8 vCPUs (AMD EPYC).", "HSE06 relaxation, with a search for lower states, in our DFT code, 6 runs (54 atoms): 26 to 357 s each on 8 vCPUs (AMD EPYC, Intel Xeon).", "HSE06 band edges of the host in our DFT code (2 atoms): 4 s on 16 vCPUs (AMD EPYC).", "DD-RSH-CAM single point, with a search for lower states, in our DFT code, 2 runs (54 atoms): 87 to 152 s each on 8 vCPUs (AMD EPYC, Intel Xeon).", "DD-RSH-CAM relaxation, with a search for lower states, in our DFT code, 6 runs (54 atoms): 34 to 229 s each on 8 vCPUs (AMD EPYC).", "DD-RSH-CAM band edges of the host in our DFT code (2 atoms): 5 s on 16 vCPUs (AMD EPYC).", "HSE06 single point of a reference in our DFT code, 2 runs (1 to 2 atoms): 11 to 16 s each on 8 vCPUs (AMD EPYC).", "r²SCAN single point, with a search for lower states, in our DFT code, 4 runs (54 atoms): 22 to 102 s each on 8 vCPUs (AMD EPYC, Intel Xeon).", "r²SCAN single point of a reference in our DFT code, 2 runs (1 to 2 atoms): 4 to 5 s each on 8 vCPUs (AMD EPYC, Intel Xeon).", "G₀W₀ of the host in our DFT code (2 atoms): 26 s on 16 vCPUs (Intel Xeon).", "G₀W₀ of a doped supercell in our DFT code, 2 runs (54 atoms): 40 to 91 s each on 16 vCPUs (AMD EPYC, Intel Xeon)."]}